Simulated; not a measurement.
{"formula": "Na3CrCl6", "space_group": "P-31c", "property": "electronic permittivity and Born charges", "method": {"name": "HSE06 perturbation theory, with the ions held, on the structure from r²SCAN+U (U = 1 eV on Cr), in its magnetic order", "program": "dft", "known_error": "In our tests of HSE06 on 15 magnetic insulators, beside four in which it gave no value or didn't finish, the electronic permittivity was typically 6% from the measured one, and no crystal's mean error was much over 10%, except in two compounds of Eu, whose values were 20 and 51% too high."}, "notes": ["The indices and the reflectance, at normal incidence, hold well below the gap and above the vibrations, and the polarisability is by Clausius and Mossotti's relation. A single permittivity is a mean over directions, and the single index and the reflectance follow from the mean electronic permittivity. The principal indices are listed lowest first, and the birefringence is their spread.", "Tensors have x along a and y in the plane of a and b, and a Born tensor is that of the atom at its site's listed position, with a row for each direction of the field. An element's sites are numbered in the structure's order.", "The structure's stability wasn't tested in HSE06.", "The remaining notes are on the crystal's structure and ground state.", "In our tests on five chlorides and bromides, the gap in r²SCAN with a U was up to 1.5 eV too narrow.", "r²SCAN+U can choose the wrong magnetic order, or give one to a crystal that really has none."], "caution": "The crystal's structure or ground state is in some doubt; see the notes after the results.", "structure": {"cell": {"a": 6.801, "c": 12.055}, "sites": [["Na", "2a", 0, 0, 0.25], ["Na", "4f", "1/3", "2/3", 0.5408], ["Cr", "2c", "1/3", "2/3", 0.25], ["Cl", "12i", 0.0562, 0.379, 0.1344]], "relaxed_in": "r²SCAN+U (U = 1 eV on Cr)", "starting_structure": "a calculated one from the Materials Project"}, "values": {"electronic_permittivity": 2.67, "refractive_index": 1.63, "principal_refractive_indices": [1.629, 1.629, 1.646], "birefringence": 0.017, "reflectance_below_the_gap": 0.058, "electronic_polarisability_Å3_per_formula_unit": 20.6, "electronic_permittivity_tensor": [[2.65, 0, 0], [0, 2.65, 0], [0, 0, 2.71]], "born_charges_e": [{"site": "Na1", "mean": 1.1, "tensor": [[1.26, 0, 0], [0, 1.26, 0], [0, 0, 0.76]]}, {"site": "Na2", "mean": 1.16, "tensor": [[1.07, 0.11, 0], [-0.11, 1.07, 0], [0, 0, 1.34]]}, {"site": "Cr", "mean": 2.5, "tensor": [[2.47, 0, 0], [0, 2.47, 0], [0, 0, 2.55]]}, {"site": "Cl", "mean": -0.99, "tensor": [[-0.82, -0.3, -0.29], [-0.33, -1.14, -0.34], [-0.33, -0.34, -1.0]]}]}, "ground_state": {"method": "r²SCAN+U", "program": "dft", "energy_above_hull_meV_per_atom": 2, "magnetic_order": "ferromagnetic", "kind_of_order_is_decided_in_this_method": false}, "notes_on_the_results": {"notes": ["The remaining notes are on the crystal's structure and ground state.", "The magnetic order is undecided, since the lowest states are too close to rank with confidence.", "The gap depends on the order: in r²SCAN+U and on the same k-points, another state, with opposed spins and no net moment, has a gap that is 0.05 eV wider."]}, "run_times": {"this_property": ["HSE06 single point (20 atoms, 12 k-points, spin-polarised): 30 s on 16 vCPUs (AMD EPYC).", "HSE06 DFPT permittivity and Born charges with their ground state (20 atoms, 12 k-points, further k-points of its own for the field's response, spin-polarised): 2.8 min on 32 vCPUs (AMD EPYC).", "Together these used 99 vCPU-minutes."]}}